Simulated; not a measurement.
{"formula": "ThTa2O7", "space_group": "C2/m", "property": "lattice thermal conductivity", "of": {"temperature_K": 600}, "method": {"name": "the phonons' Boltzmann equation with three-phonon, four-phonon and isotope scattering, and wave-like tunnelling between branches, on forces from r²SCAN", "program": "The DFT code, phono3py 4.13 and FourPhonon 1.3, with our own scripts for the force constants", "known_error": "In our tests near 300 K, some in PBEsol, crystals that were too anharmonic for this method or had imaginary modes came out at 0.3 to 4 times the measured value."}, "notes": ["The crystal is taken as perfectly ordered, and any mixing of its elements on one kind of site, as in a solid solution, would usually lower the conductivity, and greatly if their masses differ widely.", "An element's sites are numbered in the order in which the structure lists them.", "Wavevectors q are in the reciprocal axes of the conventional cell.", "The vibrations are calculated without spin–orbit coupling, which can shift them with such heavy atoms.", "The remaining notes are on the crystal's structure and ground state.", "In a wide-gap oxide of Ti, V, Nb, Ta, Mo or W, the gap in r²SCAN is typically 0 to 15% below the measured edge of absorption, by our tests."], "caution": "Some of these results are doubtful; see the notes after them.", "values": {"conductivity_W_per_m_K": null}, "structure": {"cell": {"a": 15.49, "b": 3.887, "c": 8.354, "beta": 96.01}, "sites": [["Th", "4i", 0.1877, 0, 0.1671], ["Ta", "4i", 0.3918, 0, 0.5198], ["Ta", "4i", 0.4289, 0, 0.1334], ["O", "4i", 0.0855, 0, 0.8891], ["O", "4i", 0.1069, 0, 0.4347], ["O", "4i", 0.3032, 0, 0.6651], ["O", "4i", 0.3051, 0, 0.0027], ["O", "4i", 0.3326, 0, 0.3073], ["O", "4i", 0.4435, 0, 0.8916], ["O", "4i", 0.4875, 0, 0.3587]], "relaxed_in": "r²SCAN", "starting_structure": "a calculated one from the Materials Project"}, "ground_state": {"method": "r²SCAN", "program": "dft", "energy_above_hull_meV_per_atom": 0, "magnetic_order": "none"}, "notes_on_the_results": {"notes": ["The conductivity isn't settled, since at 600 K the calculated widths of its phonons are on average 11.2% of their frequencies, and we trust this perturbation theory only up to 8%. Without four-phonon scattering, whose calculated rates are unsure once they are so high, the mean width would be 6.9%. The fitted force constants give no imaginary phonon.", "The solution itself came to 2.01 W/(m K), as a mean over directions. That and the figures below may be far off, and count as no values. In our tests, crystals that were too anharmonic mostly came out at 0.4 to 0.9 times their measured conductivities, but CuI at 4 times. The force constants were fitted to the forces in 70 randomly displaced supercells, with Born charges found by perturbation theory with r²SCAN.", "By direction, the solution came to 1.43 W/(m K) along a, 2.96 along b and 1.66 along c, and its principal values are 1.37, 1.70 and 2.96. The lowest lies 19° from the normal to b and c.", "The heat capacity is 3.05 MJ/(m³ K). In displacements as large as classical thermal motion's, the cubic forces are 18% of the harmonic ones. The strongest bonds set that figure, which says little of a loosely held atom. Over all the modes, most of which carry little heat, the phonons' widths are on average 11.2% of their frequencies, and would be 6.9% without four-phonon scattering. Four-phonon collisions make 21% of the scattering of those that carry the heat.", "Half of the heat is carried by phonons below 89 cm⁻¹, and nine tenths below 552, in a spectrum that reaches 890. Half is carried by free paths of over 2.2 nm, in modes that hold 2.1% of the heat capacity. Half is carried by phonons that are faster than 2.8 km/s, and half by those that live longer than 0.83 ps. These medians follow whichever modes still carry the heat, so more scattering can raise them. Those figures are of the mean over directions. In the worst one, half of the heat is carried by modes that hold 0.25% of the heat capacity, and the carriers' velocities have a median component that way of 2.0 km/s, and their lifetimes a median of 1.9 ps. In the best, those are 2.3%, 2.7 km/s and 0.54 ps.", "By frequency, in steps of 100 cm⁻¹ from zero, the shares of the heat are 55, 17, 6, 6, 4, 3, 3 and 2%, with 4% above 800. By branch, counted from the lowest at each wavevector, the first 6 carry 8, 25, 10, 5, 2 and 3%, and the other 54 together 48%.", "These are the 8 modes with the largest shares of the heat on this mesh of 330 wavevectors, each with its number of equivalent wavevectors, its frequency, speed and lifetime, and their joint share: branch 2 at q = (0, 1/11, 0), ×2, 22 cm⁻¹, 2.9 km/s, 38 ps, 5.7%; branch 2 at q = (1/3, 0, 0), ×2, 20 cm⁻¹, 3.3 km/s, 19 ps, 3.4%; branch 3 at q = (1/3, 0, 0), ×2, 34 cm⁻¹, 4.6 km/s, 8.1 ps, 2.8%; branch 2 at q = (0, 0, 1/5), ×2, 22 cm⁻¹, 3.1 km/s, 13 ps, 2.3%; branch 2 at q = (1/3, 1/11, 0), ×4, 33 cm⁻¹, 3.2 km/s, 5.5 ps, 1.7%; branch 3 at q = (0, 0, 1/5), ×2, 44 cm⁻¹, 5.4 km/s, 3.1 ps, 1.7%; branch 3 at q = (0, 1/11, 0), ×2, 54 cm⁻¹, 6.2 km/s, 2.4 ps, 1.6%; branch 1 at q = (0, 0, 1/5), ×2, 19 cm⁻¹, 2.5 km/s, 14 ps, 1.6%. The modes nearest Γ also stand for the longer waves that the mesh misses, so their shares, and those of the lowest frequencies, depend on the mesh. The four-phonon rates are sampled at random, so the lifetime and share of a mode that is scattered mostly that way can be far off.", "It would be 21% higher without four-phonon scattering, the same with one isotope of each element, and the same by relaxation times, which treat every collision as resisting the flow. Tunnelling between modes gives 48% of it, or 0.97 W/(m K), which is left out of the shares of the heat above. Our own correction for the longest sound waves, which phono3py's mesh samples poorly, gives 6% of the conductivity. In grains of 100 nm, whose walls scatter every phonon, it is 1.89 W/(m K), or 94% as much. That includes 0.97 W/(m K) of tunnelling, which was calculated again with the walls' scattering added to the modes' widths. Of the heat in those grains, tunnelling aside, half is carried below 103 cm⁻¹ and nine tenths below 592, and the lowest three branches carry 36%. With tunnelling, the conductivity within such a grain is 1.32 W/(m K) along a, 2.81 along b and 1.57 along c. Tunnelling isn't calculated again for the mean values without four-phonon scattering and with one isotope of each element, but is held at 0.97 W/(m K).", "By the fitted force constants, the lowest optical mode at Γ is 58 cm⁻¹, moving the atoms mostly along b, with 84% of its kinetic energy on Ta (84% on Ta1); and the lowest mode of the waves that double the cell, at q = (1/2, 1/2, 0), is 35 cm⁻¹, with 71% of its kinetic energy on O (43% on O6 and 19% on O1) and 27% on Th. Under 40 cm⁻¹ the fit can be off by tens of cm⁻¹, and can hide a weak instability. A mode can be low because its atoms are heavy, so these shares needn't show which atom is held most loosely.", "At 600 K its phonons are strongly damped. Heat then also shifts their frequencies, which is left out, and can change the value by a third or more.", "A separate calculation of its harmonic spectrum, by frozen waves, found no imaginary mode at its own wavevectors."]}, "run_times": {"this_property": ["Drawing of randomly displaced supercells: 2 s on 4 vCPUs (AMD EPYC).", "r²SCAN single point, 74 runs: from 8 s (80 atoms, 4 k-points) to 28 s (100 atoms, 2×2×2 k-mesh) on 16 vCPUs (AMD EPYC), summing to 18 min.", "r²SCAN DFPT permittivity and Born charges with their ground state (20 atoms, 48 k-points, further k-points of its own for the field's response): 16 s on 16 vCPUs (AMD EPYC).", "phono3py and FourPhonon, phonon Boltzmann transport with three-phonon scattering and randomly sampled four-phonon processes, after a fit of force constants to given forces (20 atoms, 330 three-phonon q-points): 12 min on 16 vCPUs (Intel Xeon).", "Together these used 8.1 vCPU-hours."]}}